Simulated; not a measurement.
{"formula": "MgZr2Mn", "space_group": "P4/mmm", "property": "magnetic ground state among collinear orders", "method": {"name": "r²SCAN", "program": "dft", "known_error": "On metals of V to Ni other than oxides and halides in our tests, it told rightly whether a magnet has a net moment or is an antiferromagnet in 82 of 96, made strong magnets' net moments 14% too large on average, and gave moments to 13 of 22 that have no magnetic order. Its competing phases and elements may have used any of our builds. Put on one zero, their energies agreed within 0.13 meV per atom in nine of ten, but about one magnetic run in fifty ended in another state."}, "notes": ["The moments are spins alone, and a site's is that within a sphere whose radius is about 0.4 of its atom's shortest bond.", "The polarisation is averaged over about 0.1 eV.", "Moments that are too large can reverse the polarisation's sign, as they do in iron.", "In our tests r²SCAN made most magnetic metals' net moments too large, a few by over half. A weak moment can be several times too large, and even a large one may not be real."], "caution": "Some of these results are doubtful; see the notes after them.", "structure": {"cell": {"a": 3.05, "c": 9.006}, "sites": [["Mg", "1a", 0, 0, 0], ["Zr", "2h", 0.5, 0.5, 0.2831], ["Mn", "1b", 0, 0, 0.5]], "relaxed_in": "r²SCAN", "starting_structure": "a calculated one from the Alexandria database"}, "values": {"magnetic_order": "ferromagnetic", "kind_of_order_is_decided_in_this_method": false, "net_moment_μB_per_formula_unit": 2.18, "magnetisation_T": 0.3, "site_moments_μB": {"Zr": -0.5, "Mn": 3.68}, "spin_polarisation_at_fermi_level_percent": 28, "list_of_orders": [{"order": "parallel spins", "energy_meV_per_magnetic_atom": 0}, {"order": "spins opposed in none of the Mn–Mn pairs at 3.05 Å and all at 9.01 Å", "energy_meV_per_magnetic_atom": 2.4}, {"order": "spins opposed in half of the Mn–Mn pairs at 3.05 Å and all at 9.01 Å", "energy_meV_per_magnetic_atom": 328}, {"order": "spins opposed in all of the Mn–Mn pairs at 3.05 Å and none at 9.01 Å", "energy_meV_per_magnetic_atom": 388}]}, "ground_state": {"method": "r²SCAN", "program": "dft", "energy_above_hull_meV_per_atom": 67}, "notes_on_the_results": {"notes": ["By their coarse meshes of k-points, the list's energies can be several meV off.", "The magnetic order is undecided, since the lowest states are too close to rank with confidence. One of them has opposed spins and no net moment, and the values are for another. The opposed moments on Zr are too small to count in the order's name, and over 0.5 μB they would make it ferrimagnetic.", "This is the lowest state found from 22 collinear starts. The list's distances and energies, per Mn, are from rougher runs with fewer k-points, on one structure close to the final one. With the two compared states relaxed and with the full k-points, the best other state lies 1.6 meV per Mn higher."]}}